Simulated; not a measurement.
{"material": "amorphous Ge₄₁As₂₀Te₃₉", "nominal_atomic_percent": {"As": 20.0, "Ge": 41.0, "Te": 39.0}, "how_its_cells_were_made": "A learned potential (a NEP) cooled 6 melts of about 100 atoms (starting temperature 1200 K) at 0.7 K/ps, under 0.3 GPa, and another, PET-MAD, annealed them. VASP, in r²SCAN+rVV10 without spin, then relaxed each glass's atoms and volume at 0 K. The melts were cooled under a load, which was chosen to bring six trial glasses near their measured densities. So fast a quench leaves more disorder than a real glass has, and the composition may really crystallise or unmix.", "cell": "Number 2 of 6. One cell's values scatter about the glass's.", "atoms_in_the_cell": {"As": 20, "Ge": 41, "Te": 39}, "structure": {"method": "A learned potential's quench, last relaxed in r²SCAN+rVV10 by our DFT code.", "cubic_cell_side_angstrom": 14.385, "positions_angstrom": {"As": [[7.38, 0.62, 3.28], [1.77, 2.74, 3.05], [5.41, 3.27, 1.64], [3.48, 1.56, 13.72], [5.03, 4.84, 12.9], [12.91, 5.53, 13.24], [10.8, 14.15, 1.14], [6.49, 13.03, 9.17], [2.96, 13.72, 10.44], [2.34, 11.94, 14.1], [5.97, 13.21, 12.88], [8.28, 11.68, 8.08], [0.6, 8.55, 12.37], [13.51, 4.2, 0.86], [14.2, 12.14, 5.07], [14.19, 0.39, 0.8], [8.3, 14.32, 1.12], [5.89, 11.52, 11.06], [2.48, 6.1, 10.41], [3.67, 4.35, 3.04]], "Ge": [[2.04, 7.29, 13.91], [4.82, 3.91, 5.18], [11.29, 3.58, 1.84], [14.06, 4.03, 10.17], [1.76, 11.18, 6.2], [9.14, 3.48, 0.52], [6.63, 3.7, 11.23], [1.97, 7.45, 8.14], [4.81, 6.62, 11.1], [6.03, 5.5, 0.75], [3.58, 13.68, 12.82], [14.04, 2.35, 13.67], [1.68, 2.7, 12.19], [12.49, 10.69, 7.41], [8.93, 10.01, 4.43], [13.44, 3.96, 5.42], [3.5, 11.29, 10.42], [9.75, 13.69, 8.37], [4.39, 9.77, 2.76], [11.67, 12.05, 2.28], [10.37, 7.35, 9.5], [9.41, 0.3, 4.56], [0.1, 9.9, 2.18], [13.69, 6.54, 2.94], [7.96, 6.91, 4.03], [10.35, 5.0, 10.45], [13.61, 9.37, 14.25], [6.47, 7.11, 8.95], [2.13, 1.02, 1.29], [2.45, 0.92, 4.59], [7.66, 3.05, 2.7], [9.31, 10.67, 10.1], [10.75, 4.21, 12.83], [3.19, 4.23, 9.01], [2.48, 10.18, 12.37], [0.28, 12.42, 2.62], [5.15, 10.46, 6.54], [8.36, 14.16, 10.38], [12.39, 5.4, 7.21], [7.78, 11.98, 1.68], [0.3, 13.11, 13.43]], "Te": [[4.35, 8.36, 13.16], [12.26, 13.16, 8.61], [11.66, 3.38, 8.85], [7.19, 8.32, 6.35], [11.35, 5.2, 3.88], [11.62, 7.64, 14.15], [8.92, 1.29, 6.9], [4.56, 1.47, 6.05], [4.81, 2.35, 9.88], [3.57, 12.8, 6.96], [12.83, 8.93, 3.95], [10.29, 6.99, 6.88], [11.73, 9.61, 9.94], [11.88, 1.85, 12.28], [4.28, 9.28, 8.88], [5.47, 7.22, 2.93], [0.64, 10.32, 8.41], [9.75, 10.28, 1.54], [8.22, 8.37, 10.82], [1.98, 8.02, 2.06], [1.11, 2.95, 8.12], [8.03, 4.66, 9.16], [5.89, 11.18, 0.12], [11.59, 1.23, 3.17], [8.57, 6.07, 0.88], [0.9, 5.79, 5.0], [0.3, 0.15, 5.93], [13.75, 6.6, 9.1], [4.34, 5.66, 7.12], [7.45, 4.33, 5.04], [8.14, 1.72, 12.13], [10.56, 12.34, 4.89], [6.65, 11.46, 4.03], [2.34, 4.74, 14.14], [0.5, 14.31, 11.04], [9.29, 12.38, 12.04], [3.17, 9.12, 5.2], [12.55, 11.61, 13.38], [3.07, 13.4, 2.85]]}}, "density": {"method": "The volume that VASP's r²SCAN+rVV10 gave after the learned potential's quench.", "known_error": "It was about 4% under the measured density in 32 chalcogenide glasses and films.", "g_per_cm3": 5.27}, "thermal_conductivity": {"method": "Calculated by the harmonic theory of Allen and Feldman, in r²SCAN+rVV10 without spin, by our plane-wave PAW DFT code. That relaxed the cell's atoms again at its volume, to 0.003 eV/Å, and found its force constants by perturbation theory, at 300 eV and Γ. They were interpolated to 4×4×4 wavevectors, with the long-ranged forces of the Born charges. A mode's diffusivity sums its couplings to the others by the heat flux, and we gave that sum's delta function a Gaussian's standard deviation of 0.37 meV, which is four spacings of the lower half of the modes. The modes have Bose–Einstein statistics, and the structure is frozen at every temperature. Anharmonicity, the long free paths of sound waves, any electrons' heat and a film's interfaces are left out.", "known_error": "It usually reads low, and it failed its check on changes. For about 35 chalcogenide glasses and films at room temperature, it gave a median of about 0.75 of the measured value, and 0.6 to 1.15 for eight in ten. Most bulk selenides read about 0.7, as did Ge₂Sb₂Te₅, the best-measured film, while one laboratory's films and two Te-rich glasses mostly read high. It followed the changes among bulk Ge–Ga–Se glasses, but among like tellurides it did worse than assuming none. Other temperatures are unchecked, and many such glasses soften or crystallise below 600 K.", "at_300_k_w_per_m_k": 0.16, "along_x_y_and_z_at_300_k_w_per_m_k": [0.172, 0.167, 0.14], "by_temperature_w_per_m_k": {"100 K": 0.147, "150 K": 0.154, "200 K": 0.157, "250 K": 0.159, "300 K": 0.16, "400 K": 0.161, "500 K": 0.161, "600 K": 0.161}}, "dielectric_response": {"method": "Perturbation theory in r²SCAN+rVV10 by our DFT code, on one shifted k-point, with the ions' part from the harmonic modes at Γ. One soft mode can dominate that part in a cell.", "known_error": "These weren't checked against measurements, and defect levels in a quenched cell's gap can inflate them. In 99 chalcogenide cells the electronic constant was a median 6% above that of a method in VASP, and the static one 9%. In this cell, the program warned that the k-points may be too few for this response.", "electronic_dielectric_constant": 19.0, "static_dielectric_constant": 35.1, "mean_born_charges_e": {"As": -0.61, "Ge": 2.03, "Te": -1.82}}, "run_times": ["r²SCAN+rVV10 relaxation, perturbation theory with a field and Allen–Feldman sums in our DFT code (100 atoms): 776 s on 16 vCPUs (AMD EPYC)."]}